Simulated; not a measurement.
{"formula": "Sc4Pt3", "space_group": "R-3", "property": "orbital make-up of the electronic states", "method": {"name": "r²SCAN, with Löwdin's projections of the states", "program": "our DFT code", "known_error": "In our tests on 61 crystals, our DFT code and VASP agreed within 0.05 eV on a centre and 1 point on a share nine times in ten, but another choice of orbitals often changes a share by 10 to 60% of itself, and typically moves a centre by 0.1 eV, or by 0.3 for an early metal's d and 0.7 for a metal's p."}, "notes": ["Our DFT code projects the states on free atoms' orbitals, made orthogonal by Löwdin's method, and our own script averages over energy, so counts and shares are approximate.", "A shell's centre is the mean energy of the middle 80% of its filled states, over all its element's atoms, and its marks are the means around their 10% and 90% points. Its count includes its share of the bonds, so a formally empty shell has one too.", "Energies are from the Fermi level, and states are counted down to −12 eV, or −17 for Sc 3d. A shell may have gaps between its marks, so its centre is a mean and needn't be a level. Weight in a distant band can pull a mark far out, and the centre too.", "Densities of states are of both spins, and are converged to about 5%, except beside narrow peaks and in dips. Those at the Fermi level are averaged over about 0.1 eV, so beside a steep edge they take in its tail.", "The rest of the states lies in shells that aren't named, such as most elements' outer s, or in no orbital, as between the atoms. Most metals' empty p shells aren't projected on, so their neighbours' counts and shares take in part of that weight.", "The d shell of Sc is wide enough to take in part of the neighbours' states, so its weight in the filled states and at the Fermi level can be too high.", "These states are calculated without spin–orbit coupling, which would split Pt 5d."], "caution": "The crystal's structure or ground state is in some doubt; see the notes after the results.", "structure": {"cell": {"a": 12.176, "c": 6.136}, "sites": [["Sc", "3a", 0, 0, 0], ["Sc", "3b", 0, 0, 0.5], ["Sc", "18f", 0.0585, 0.2593, 0.1638], ["Pt", "18f", 0.0459, 0.2219, 0.7266]], "relaxed_in": "r²SCAN", "starting_structure": "a calculated one from the Alexandria database"}, "values": {"filled_shells": {"Sc 3d": {"electrons_per_atom": 1.8, "centre_eV": -2.55, "lower_mark_eV": -4.8, "upper_mark_eV": -0.3}, "Pt 5d": {"electrons_per_atom": 9.0, "centre_eV": -3.79, "lower_mark_eV": -4.7, "upper_mark_eV": -2.7}}, "states_at_the_fermi_level_per_eV_per_atom": 0.67, "mean_states_per_eV_per_atom_in_ranges_from_the_fermi_level": {"−1.5 to 0 eV": 0.5, "−0.3 to 0 eV": 0.51, "0 to 0.3 eV": 0.79, "0 to 1.5 eV": 1.09}, "shares_at_the_fermi_level_percent": {"Sc 3d": 61, "Pt 5d": 11, "the rest": 28}, "states_at_the_fermi_level_per_eV_per_atom_of_its_element": {"Sc 3d": 0.71, "Pt 5d": 0.18}}, "ground_state": {"method": "r²SCAN", "program": "our DFT code", "energy_above_hull_meV_per_atom": 59, "magnetic_order": "none"}, "notes_on_the_results": {"notes": ["Within 1.5 eV of the Fermi level the density of states, per eV and atom and averaged over about 0.1 eV, is highest (1.44) at +1.15 eV. Within 1.5 eV of the Fermi level it is lowest (0.27) at the lower end of that range.", "The remaining notes are on the crystal's structure and ground state.", "Another structure of this formula, one from Alexandria in space group R-3m, lies 55 meV per atom below the crystal."]}, "run_times": {"this_property": ["Our DFT code, r²SCAN single point with density of states (14 atoms, 7×7×7 k-mesh, 13×13×13 k-mesh for the density of states): 80 s on 16 vCPUs (Intel Xeon)."]}}